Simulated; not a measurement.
{"formula": "SrZnF4", "space_group": "I4_1/a", "property": "point defect", "of": {"defect": "Li on Sr's site"}, "method": {"name": "r²SCAN supercell at one k-point, searched from several starting structures in PBEsol, corrected for its size, and set against HSE06's band edges", "program": "VASP 6.6.1, with our DFT code for the band edges and the permittivity, and pydefect 0.10.1 for the correction", "known_error": "Twenty-four acceptors' levels were 0.26 eV from measured ones on average, and mostly too deep; formation energies were 0.5 eV off for Schottky and Frenkel pairs, nearly all in halides, and a like calculation of neutral oxygen vacancies was 0.8 eV off."}, "notes": ["Charges from +3 to −1 were calculated, in a supercell of 60 atoms whose images lie 10.4 Å apart. There, at one mean-value k-point, away from Γ, VASP relaxed 22 defect structures with PBEsol, and then, with r²SCAN, the best at each charge that the defect held. A relaxation stops, often at its first step in the second functional, once it is predicted to gain under 4 meV more in the first or 8 meV in the second, and that gain is counted. One that runs out of steps may have up to 50 meV left. The size correction (after Kumagai and Oba) uses a static permittivity of 8.0 to 11.6 by axis.", "The remaining notes are on the crystal's structure and ground state.", "The gap of a halide in r²SCAN is typically 25 to 35% too narrow, by our tests."], "caution": "Some of these results are doubtful; see the notes after them.", "values": {"host_band_gap_eV": 7.6, "stable_charges": [1, 0, -1], "transition_levels": [{"charges": "+1/0", "above_valence_band_eV": 0.89, "below_conduction_band_eV": 6.71}, {"charges": "0/-1", "above_valence_band_eV": 0.96, "below_conduction_band_eV": 6.64}], "formation_energy_with_fermi_level_at_valence_band_top_eV": {"+1": 1.74, "0": 2.63, "-1": 3.6}, "formation_energy_with_fermi_level_in_mid_gap_eV": -0.21, "growth_for_these_energies": {"favours_the_defect": "most", "chemical_potentials_from_elements_at_0_K_eV": {"Li": -5.25, "Sr": -10.54}, "in_equilibrium_with": ["the phases into which the crystal would decompose, in its place", "F₂ gas at 1000 K and 1 bar", "solid SrF₂ from the Materials Project", "solid LiF from the Materials Project"]}, "unpaired_electrons": {"+1": 0, "0": 1, "-1": 0}, "capture_of_a_carrier": {"charge_before": 0, "captures": "electron", "zero_phonon_line_eV": 6.64, "relaxation_energy_eV": 3.7, "mean_phonon_energy_meV": 40, "huang_rhys_factor": 91.9, "classical_barrier_to_nonradiative_capture_eV": 0.59, "emission_peak_if_radiative_eV": 2.94, "emission_width_at_300_K_eV": 1.12}}, "structure": {"origin_choice": 2, "cell": {"a": 5.445, "c": 11.635}, "sites": [["Sr", "4a", 0, 0.25, 0.125], ["Zn", "4b", 0, 0.25, 0.625], ["F", "16f", 0.1638, -0.0036, 0.7103]], "relaxed_in": "r²SCAN", "starting_structure": "a measured one from the Crystallography Open Database"}, "ground_state": {"method": "r²SCAN", "program": "our DFT code", "energy_above_hull_meV_per_atom": 17, "magnetic_order": "none"}, "notes_on_the_results": {"notes": ["Aligned by the mean electrostatic potential, HSE06's valence-band top lies 1.23 eV below r²SCAN's, and its conduction-band bottom 0.48 eV above r²SCAN's, whose gap is 5.89 eV with the supercell's settings. Unless it is said below, a deep level stays put while those edges move, so its depth changes by that edge's shift.", "At a charge of −1, it has 4 F at 1.92 to 2.13 Å, where Sr had 8 F at 2.48 to 2.50 Å (of which 4 F are now 3.22 to 3.48 Å away), and lies 0.9 Å off the site. At a charge of 0, with one unpaired electron and 95% of the atoms' spin on two F, it has 5 F at 1.93 to 2.39 Å, where Sr had 8 F at 2.48 to 2.50 Å (of which 3 F are now 2.78 to 3.39 Å away), and lies 0.8 Å off the site, and one F atom has moved 1.0 Å towards the defect's site. At a charge of +1, it has 5 F at 1.90 to 2.20 Å, where Sr had 8 F at 2.48 to 2.50 Å (of which 3 F are now 2.76 to 3.38 Å away), and lies 0.9 Å off the site, and one F atom has moved 1.5 Å towards the defect's site, and two F have formed a bond of 1.67 Å.", "These energies put the crystal 17 meV per atom above its competing phases of other formulas, which is within the functional's error, so it is taken as level with them, which narrows the chemical potentials' range or fixes them.", "At a charge of 0 the defect can capture an electron from the conduction-band bottom, which frees 6.64 eV. The atoms then move, by 10.0 amu^½ Å in mass-weighted distance, and give 3.70 eV to phonons, so the emission peaks at 2.94 eV. Of that relaxation, 0.78 eV is the correction for the cell's size, mostly for the ions' polarisation beyond it. The motion and its forces are only those within the cell. By the forces that set off that motion, the phonons' mean energy is 40 meV, and so the Huang–Rhys factor is 92. That makes the band 0.91 eV wide at half its height in the cold, and 1.12 eV at 300 K. The two states' parabolas cross 0.59 eV up, which is the classical barrier to capture without light. Any error in HSE06's gap passes into these energies. Stiff modes rule the phonons' mean energy, so the Huang–Rhys factor is a lower bound. The electron is taken from its band's edge, though by this method it first traps itself in this crystal, by 0.64 eV, which would lower the zero-phonon line by as much. In our tests in GaN, this method's emission peaks were 0.15 to 0.9 eV too low.", "With the Fermi level at the valence-band top, the formation energy is 3.49 eV at a charge of +3 and 4.19 eV at +2. By these runs those charges are never stable, and in a larger cell the defect may not keep them.", "F₂ is taken as no richer than at 1000 K and 1 bar, and all else is at 0 K. With the Fermi level less than 4.01 eV below the conduction-band bottom its energy is below zero, so it would form until it had pushed the Fermi level back.", "The level (+1/0) lies inside r²SCAN's own valence band, and would leave the gap if it moved with that edge to HSE06's. The level (0/−1) lies inside r²SCAN's own valence band, and would leave the gap if it moved with that edge to HSE06's. By this method, the last hole at a charge of +1 is bound hardly more deeply, if at all, than one that traps itself in the perfect crystal, which gains 1.53 eV with its self-interaction avoided. So it may belong or pass to the host, and that charge may not be stable. The charge 0 is stable by only 0.04 eV, which is within this method's error, so it may not be stable at all. This Li has no valence electron left to give once the defect's charge is −1, so at +1 the further holes are on the host's atoms. Only the nearest neighbours are listed, so longer bonds may be left out. HSE06 often makes so wide a gap too narrow, by a few tenths of an eV or, in the widest, by over 2 eV, so levels may lie further from one edge or both than is given, and one just inside the true gap may be missed. The edges' error also passes into the formation energies of charged states, and of those with a shallow or localised carrier.", "Another form of this crystal is 2 meV per atom lower, so this one may be unstable to a distortion that this supercell can't hold."]}, "run_times": {"this_property": ["Our DFT code, r²SCAN single point (12 atoms, 75 k-points): 8 s on 4 vCPUs (AMD EPYC).", "Our DFT code, HSE06 single point with band energies (12 atoms, 32 k-points, bands at 1 k-point): 25 s on 16 vCPUs (AMD EPYC).", "Our DFT code, r²SCAN single point with band energies (12 atoms, 128 k-points, bands at 4 k-points): 9 s on 4 vCPUs (AMD EPYC).", "Our DFT code, r²SCAN DFPT Γ-point phonons, permittivity and Born charges with their ground state (12 atoms, 75 k-points, further k-points of its own for the field's response): 16 s on 16 vCPUs (AMD EPYC).", "pydefect, finite-size charge corrections, 24 runs: 1 to 3 s each on 4 vCPUs, summing to 55 s.", "Its runs, timed or not, include those on the perfect crystal, and any on an element, but not those behind its hull of competing phases."]}}